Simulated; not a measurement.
{"formula": "YPO4", "space_group": "I4_1/amd", "property": "the optical frequencies, with the atoms that move in each", "method": {"name": "lattice dynamics at Γ, starting from the crystal as relaxed in revPBE", "program": "our DFT code", "run_in": "revPBE", "as_run": ["Our DFT code calculated the vibrations at Γ by perturbation theory in revPBE, for the relaxed crystal."], "in_general": "The harmonic frequencies at the zone centre of the primitive cell are calculated in the ground state's own method and magnetic order, for a metal or an insulator. They leave out the longitudinal shift, anharmonicity and the rest of the zone, so they can't show that a crystal is stable. Against 15 or more crystals' measurements, r²SCAN's and HSE06's highest frequency was typically 2 or 3% off, more if soft. Our DFT code gives the force constants, or VASP the forces on displaced atoms, from which our own scripts take them. The scripts impose the crystal's symmetry and the acoustic sum rule, and find the modes."}, "notes": ["Our DFT code calculated the vibrations at Γ by perturbation theory in revPBE, for the relaxed crystal."], "values": {"lowest_optical_vibration_at_Γ_in_cm⁻¹": 125, "highest_vibration_at_Γ_without_the_longitudinal_shift_in_cm⁻¹": 996}, "structure": {"origin_choice": 2, "cell": {"a": 7.045, "c": 6.074}, "sites": [["Y", "4a", 0, 0.75, 0.125], ["P", "4b", 0, 0.25, 0.375], ["O", "16h", 0, 0.077, 0.2141]], "relaxed_in": "revPBE", "starting_structure": "a measured one from the Crystallography Open Database"}, "notes_on_the_results": {"notes": ["Optical vibrations at Γ in cm⁻¹, each with the element that has the largest share of its kinetic energy: 125 (100% O), 151 (×2, 44% Y), 168 (86% Y), 191 (×2, 51% Y), 191 (×2, 50% Y), 220 (100% O), 258 (×2, 75% O), 275 (49% Y), 290 (63% O), 311 (100% O), 311 (×2, 97% O), 392 (100% O), 460 (100% O), 489 (×2, 74% O), 524 (100% O), 544 (×2, 80% O), 596 (67% O), 616 (71% O), 919 (100% O), 927 (×2, 57% O), 932 (100% O), 959 (×2, 57% O), 994 (59% O), 996 (53% O). In a polar crystal these are the transverse frequencies.", "Each element's frequency in cm⁻¹, if one of its atoms moved in every primitive cell, all in step, with the other atoms held, as a root mean square over sites and directions: Y 184, P 697 and O 557. The root mean square of all the frequencies at Γ, with the three acoustic ones as zero, is 542 cm⁻¹."]}, "run_times": {"this_calculation": ["Our DFT code, revPBE DFPT Γ-point phonons with their ground state (12 atoms, 4×4×4 k-mesh): 33 s on 4 vCPUs (Intel Xeon)."]}}